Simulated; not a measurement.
{"fragment": "H", "formula": "H", "covered_by": "F*, 30 in the cell, or 19.6 a nm²", "face": "TaSi₂(10-12)", "about": "Part of a network of reactions for the thermal atomic layer deposition of TaSi2 on itself. The slab was cut from the crystal at rev-vdW-DF2's lattice (a = 4.800, c = 6.586 Å), and is 7.6 Å thick, with its lowest 52% of atoms held and Si outermost. In rev-vdW-DF2 it had the lowest surface energy of 24 endings of 6 low-index faces that aren't polar, each in its smallest cell, at chemical potentials midway between those of the film's equilibria with its two neighbouring solids. In rev-vdW-DF2's tests of this slab with Cl, CO and an adatom, a finer k-mesh than the energies' moved an energy of adsorption by up to 0.009 eV (0.6%), a wider cell (where the site was the same) by 0.01 eV (0.7%), and more held layers by 0.06 eV (3.8%), where the percentages are of those energies' mean size.", "method": "Plane-wave PAW DFT in our DFT code. rev-vdW-DF2 made the structures and vibrations, from starts that learned potentials proposed, and r²SCAN+rVV10, optB88-vdW and RPBE are single points on those structures. optB88-vdW is close kin to rev-vdW-DF2, so their agreement shows little. RPBE has no dispersion, so it binds large fragments too weakly, to the slab and to each other. A star marks what is adsorbed. Energies are electronic, with no zero-point energy unless they say so. PET-MAD ran with D3 dispersion. The slab is Ta27Si60, with its lowest 45 atoms held, in a cell of 1.53 nm² by 22.5 Å, with a dipole correction. Its k-mesh is 2×2 shifted for structures and 3×3 shifted for energies, which are extrapolated from a Gaussian smearing of 0.2 eV. Each energy had a search for lower electronic states. rev-vdW-DF2's also tested for a magnet, and the other methods have spin only where it found one. In a bond or a structure the slab's atoms are marked (s) and the layer's (l), and z is from the slab's highest atom under the layer alone. Atoms count as bonded within 1.22 times the sum of their covalent radii plus 0.1 Å, and hollows of different stacking aren't told apart. Wavenumbers are with the slab held still, so by the reduced mass the stretch of a bond to one of its atoms is too low, by up to about half where that atom is much the lighter. The layer is held still too, so the stretch of a heavy atom's bond to one of its light atoms can be several times too low. The layer's copies are spectators, and whatever the equation names is added to them. Every structure has that same count, which stay whole on the slab but are arranged anew, and its energy is taken against the layer alone, as its own search arranged it, which needn't be the lowest way. What is added can squeeze the spectators into the rest of a small cell, which can cost more than on a wide face at this coverage. Only a metal atom that is added, bare or in a complex, may bond to spectators, and not if one of its ligands is their like. Any other bond to one counts as another species, and so as another step. Whether such a layer would form, or last at a process's temperature, isn't tested here.", "the_layer_alone_in_rev-vdW-DF2": {"copies_by_their_bonds": {"F to 1 Si": 17, "F to 1 Si and 1 Ta": 13}, "it_rebuilds_the_face": "It moves atoms of the slab by up to about 1.5 Å."}, "known_errors": ["Against 9 binding energies of H, O and small molecules on Ru, Rh and Ir, derived from measurements, the mean absolute error was 0.33 eV (29% of the mean size) in rev-vdW-DF2, 0.49 (43%) in r²SCAN+rVV10, 0.33 (29%) in optB88-vdW and 0.29 (25%) in RPBE. In rev-vdW-DF2, all of them were too strong. RPBE's error is mostly that of NH₃ and two alkanes, which it binds too weakly or not at all. In rev-vdW-DF2, 7 differences between them of over 0.2 eV (0.61 on average) were 25% off, and 100% had the right sign. So rev-vdW-DF2 missed our pass mark (0.2 eV and 25%, with differences under 50% off and 85% right in sign). Trends between faces are barely tested. No measured case had a halogen, a precursor or a large ligand, or was on Mo or a compound.", "That check is of clean faces. Among spectators only two values were checked, water's binding among O on Ru and CO's barrier to burning among O on Rh (with 0.44 of a layer, against the measured 0.5), and the mean absolute error was 0.18 eV (20% of the mean size) in rev-vdW-DF2, 0.33 (37%) in r²SCAN+rVV10, 0.18 (21%) in optB88-vdW and 0.27 (30%) in RPBE. These are too few for a pass.", "A lower arrangement may exist. A fragment that is no step's reactant has seldom had such a start.", "Of 161 random states and tops on covered faces, a search twice as long from another seed found one lower by over 0.1 eV for 29 (18%), by 1.12 eV at most, and only a higher one for 25. It found one for 1 of the 2 that had none.", "In 14 random cases with no spin in the narrower cells, VASP's r²SCAN+rVV10 gave the saddles' heights over their two ends within 0.008 eV of this program's on average (1.0% of their mean size), and 0.04 eV at worst."], "search": "The learned potential PET-MAD relaxed 118 starts, and then 96 changes to the lowest. Some were set aside, as one of the slab's atoms left its site (44 starts); a spectator rose out of contact with the slab (3 starts). Another learned potential relaxed the lowest again. DFT relaxed 3 of the proposed structures.", "reaction": "0.5 H2(g) → H*", "its_energy_eV": {"covered": {"rev-vdW-DF2": -0.37, "r²SCAN+rVV10": -0.49, "optB88-vdW": -0.34, "RPBE": -0.19, "range": "0.30 eV, 86% of their mean size (0.15 eV without RPBE)", "signs": "agree"}, "clean": {"rev-vdW-DF2": -0.36, "r²SCAN+rVV10": -0.46, "optB88-vdW": -0.33, "RPBE": -0.22}}, "rise_from_the_clean_face_eV": {"rev-vdW-DF2": -0.01, "r²SCAN+rVV10": -0.03, "optB88-vdW": -0.01, "RPBE": 0.03, "range": "0.06 eV, of values near zero (0.02 eV without RPBE)", "signs": "too near zero to tell"}, "in_rev-vdW-DF2": {"bonded": "H to 1 Si and 1 Ta", "bonded_on_the_clean_face": "H to 1 Si and 1 Ta", "bonds_to_the_slab_Å": {"H1–Si(s)": [1.68], "H1–Ta(s)": [1.84]}, "bader_charge_e": -0.56, "work_function_eV": {"the_layer_alone": 6.5, "with_it": 6.42}, "wavenumbers_cm-1": "648 1206 1673", "to_the_nearest_spectators_Å": ["H1–F(l) 2.28", "H1–F(l) 2.43", "H1–F(l) 2.59"], "structure_Å": "H1 0.00 0.00 -0.93; Ta(s) 0.53 0.85 -2.48; Si(s) -1.65 0.31 -1.00; F(l) -1.62 0.59 0.57; F(l) -2.01 -1.37 -0.93; F(l) 0.44 -2.50 -0.43"}, "doubts": ["Some of these results are doubtful; see the notes after them."], "notes_on_the_results": {"doubts": ["H*, with the layer, moves an atom of the slab by about 1.9 Å, so it doesn't simply lie on the face as that was cut.", "In rev-vdW-DF2 1 of 3 starts of H* didn't stay as they were. The lowest of those moved an atom of the surface by 2.2 Å, 0.33 eV below the given state, which may be short-lived."]}, "run_times": ["a search for a fragment's layers with the learned potential PET-MAD (123 atoms): 4,101 s on 16 vCPUs (AMD EPYC).", "anneals by molecular dynamics, and relaxations with a learned potential, and not DFT (117 atoms): 103 s on one shared H100.", "relaxations with a learned potential, and not DFT, 2 runs (117 to 118 atoms): 2 to 5 s each on one shared H100.", "rev-vdW-DF2 relaxation of a slab in our DFT code, 8 runs (117 to 118 atoms): 103 to 513 s each on 16 vCPUs (AMD EPYC, Intel Xeon).", "rev-vdW-DF2 single point on a slab in our DFT code, with a search for lower electronic states, 5 runs (117 to 118 atoms): 31 to 1,030 s each on 16 vCPUs (AMD EPYC, Intel Xeon).", "a search for a fragment's poses with the learned potential PET-MAD (88 atoms): 62 s on 16 vCPUs (AMD EPYC).", "a search for a fragment's poses among spectators with the learned potential PET-MAD (118 atoms): 1,833 s on 16 vCPUs (Intel Xeon).", "r²SCAN+rVV10 single point on a slab in our DFT code, with a search for lower electronic states, 3 runs (117 to 118 atoms): 166 to 566 s each on 16 vCPUs (AMD EPYC, Intel Xeon).", "optB88-vdW single point on a slab in our DFT code, with a search for lower electronic states, 3 runs (117 to 118 atoms): 56 to 81 s each on 16 vCPUs (AMD EPYC).", "RPBE single point on a slab in our DFT code, with a search for lower electronic states, 3 runs (117 to 118 atoms): 51 to 94 s each on 16 vCPUs (AMD EPYC).", "rev-vdW-DF2 force constants of an adsorbate by finite differences in our DFT code (118 atoms): 132 s on 16 vCPUs (AMD EPYC)."]}